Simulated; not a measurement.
{"formula": "CsIrWO6", "space_group": "Imma", "property": "orbital make-up of the electronic states", "method": {"name": "r²SCAN, with Löwdin's projections of the states", "program": "our DFT code", "known_error": "In our tests on 61 crystals, our DFT code and VASP agreed within 0.05 eV on a centre and 1 point on a share nine times in ten, but another choice of orbitals often changes a share by 10 to 60% of itself, and typically moves a centre by 0.1 eV, or by 0.3 for an early metal's d and 0.7 for a metal's p."}, "notes": ["Our DFT code projects the states on free atoms' orbitals, made orthogonal by Löwdin's method, and our own script averages over energy, so counts and shares are approximate.", "A shell's centre is the mean energy of the middle 80% of its filled states, over all its element's atoms, and its marks are the means around their 10% and 90% points. Its count includes its share of the bonds, so a formally empty shell has one too.", "What a shell has below the lowest energy that is counted, as in the 2s bands of N, O and F, is left out, so its count can be short.", "Energies are from the Fermi level, and states are counted down to −12 eV, or −17 for Cs 5p. A shell may have gaps between its marks, so its centre is a mean and needn't be a level. Weight in a distant band can pull a mark far out, and the centre too.", "Densities of states are of both spins, and are converged to about 5%, except beside narrow peaks and in dips. Those at the Fermi level are averaged over about 0.1 eV, so beside a steep edge they take in its tail.", "The empty d shell of Cs isn't projected on, though those of Ca, Sr and Ba are. So the other atoms' figures take in part of that weight, and can read up to about a fifth higher than they would beside one of those three.", "The rest of the states lies in shells that aren't named, such as most elements' outer s, or in no orbital, as between the atoms. Most metals' empty p shells aren't projected on, so their neighbours' counts and shares take in part of that weight.", "These states are calculated without spin–orbit coupling, which would split Cs 5p, Ir 5d and W 5d.", "The remaining notes are on the crystal's structure and ground state.", "Without a U, r²SCAN can turn an insulating oxide or halide with moments into a metal.", "The magnetic orders were compared without spin–orbit coupling, which is strong on Ir, and can change which is lowest.", "r²SCAN can give a metal moments that are too large, or that the real one lacks, and can choose the wrong order."], "structure": {"cell": {"a": 7.124, "b": 7.305, "c": 10.282}, "sites": [["Cs", "4e", 0, 0.25, 0.6236], ["Ir", "4c", 0.25, 0.25, 0.25], ["W", "4a", 0, 0, 0], ["O", "4e", 0, 0.25, 0.3196], ["O", "4e", 0, 0.25, 0.9381], ["O", "16j", 0.1891, 0.0622, 0.1218]], "relaxed_in": "r²SCAN", "starting_structure": "a calculated one from the Alexandria database"}, "values": {"filled_shells": {"Cs 5p": {"electrons_per_atom": 6.0, "centre_eV": -7.51, "lower_mark_eV": -7.9, "upper_mark_eV": -6.3}, "Ir 5d": {"electrons_per_atom": 6.3, "centre_eV": -4.58, "lower_mark_eV": -8.0, "upper_mark_eV": -0.5}, "W 5d": {"electrons_per_atom": 3.1, "centre_eV": -5.69, "lower_mark_eV": -8.0, "upper_mark_eV": -3.3}, "O 2p": {"electrons_per_atom": 4.9, "centre_eV": -4.09, "lower_mark_eV": -7.4, "upper_mark_eV": -1.7}}, "states_at_the_fermi_level_per_eV_per_atom": 0.33, "mean_states_per_eV_per_atom_in_ranges_from_the_fermi_level": {"−1.5 to 0 eV": 0.3, "−0.3 to 0 eV": 0.26, "0 to 0.3 eV": 0.46, "0 to 1.5 eV": 0.17}, "shares_at_the_fermi_level_percent": {"Ir 5d": 49, "O 2p": 44, "W 5d": 5, "the rest": 3}, "states_at_the_fermi_level_per_eV_per_atom_of_its_element": {"Ir 5d": 1.46, "W 5d": 0.15, "O 2p": 0.22}}, "ground_state": {"method": "r²SCAN", "program": "our DFT code", "energy_above_hull_meV_per_atom": 38, "magnetic_order": "antiferromagnetic"}, "notes_on_the_results": {"notes": ["Within 1.5 eV of the Fermi level the density of states, per eV and atom and averaged over about 0.1 eV, is highest (0.84) at −0.80 eV. It stays above half of that from −0.97 to −0.58 eV. Unaveraged, it is under 0.002, as in a gap or a very light band, from about −1.73 to −1.18 eV.", "The remaining notes are on the crystal's structure and ground state.", "Spin–orbit coupling takes the ground state's density of states at the Fermi level from 0.33 to 0.22 per eV per atom."]}, "run_times": {"this_property": ["Our DFT code, r²SCAN single point with density of states (18 atoms, 7×7×7 k-mesh, 13×13×13 k-mesh for the density of states, spin-polarised): 5.2 min on 16 vCPUs (Intel Xeon)."]}}